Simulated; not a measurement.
{"formula": "TaPd12Au3", "space_group": "P4/mmm", "property": "orbital make-up of the electronic states", "method": {"name": "r²SCAN, with Löwdin's projections of the states", "program": "our DFT code", "known_error": "In our tests on 61 crystals, our DFT code and VASP agreed within 0.05 eV on a centre and 1 point on a share nine times in ten, but another choice of orbitals often changes a share by 10 to 60% of itself, and typically moves a centre by 0.1 eV, or by 0.3 for an early metal's d and 0.7 for a metal's p."}, "notes": ["Our DFT code projects the states on free atoms' orbitals, made orthogonal by Löwdin's method, and our own script averages over energy, so counts and shares are approximate.", "A shell's centre is the mean energy of the middle 80% of its filled states, over all its element's atoms, and its marks are the means around their 10% and 90% points. Its count includes its share of the bonds, so a formally empty shell has one too.", "Energies are from the Fermi level, and states are counted down to −12 eV, or −17 for Ta 5d. A shell may have gaps between its marks, so its centre is a mean and needn't be a level. Weight in a distant band can pull a mark far out, and the centre too.", "Densities of states are of both spins, and are converged to about 5%, except beside narrow peaks and in dips. Those at the Fermi level are averaged over about 0.1 eV, so beside a steep edge they take in its tail.", "The rest of the states lies in shells that aren't named, such as most elements' outer s, or in no orbital, as between the atoms. Most metals' empty p shells aren't projected on, so their neighbours' counts and shares take in part of that weight.", "These states are calculated without spin–orbit coupling, which would split Au 5d and Ta 5d."], "caution": "The crystal's structure or ground state is in some doubt; see the notes after the results.", "structure": {"cell": {"a": 3.953, "c": 15.842}, "sites": [["Ta", "1a", 0, 0, 0], ["Pd", "1c", 0.5, 0.5, 0], ["Pd", "1d", 0.5, 0.5, 0.5], ["Pd", "2h", 0.5, 0.5, 0.2473], ["Pd", "4i", 0, 0.5, 0.1185], ["Pd", "4i", 0, 0.5, 0.3749], ["Au", "1b", 0, 0, 0.5], ["Au", "2g", 0, 0, 0.249]], "relaxed_in": "r²SCAN", "starting_structure": "a calculated one from the Alexandria database"}, "values": {"filled_shells": {"Ta 5d": {"electrons_per_atom": 3.6, "centre_eV": -3.49, "lower_mark_eV": -5.5, "upper_mark_eV": -1.0}, "Pd 4d": {"electrons_per_atom": 9.3, "centre_eV": -2.57, "lower_mark_eV": -5.0, "upper_mark_eV": -0.6}, "Au 5d": {"electrons_per_atom": 9.7, "centre_eV": -3.97, "lower_mark_eV": -5.3, "upper_mark_eV": -1.2}}, "states_at_the_fermi_level_per_eV_per_atom": 0.77, "mean_states_per_eV_per_atom_in_ranges_from_the_fermi_level": {"−1.5 to 0 eV": 1.53, "−0.3 to 0 eV": 1.19, "0 to 0.3 eV": 0.52, "0 to 1.5 eV": 0.39}, "shares_at_the_fermi_level_percent": {"Pd 4d": 80, "Au 5d": 5, "Ta 5d": 4, "the rest": 11}, "states_at_the_fermi_level_per_eV_per_atom_of_its_element": {"Ta 5d": 0.47, "Pd 4d": 0.82, "Au 5d": 0.21}}, "ground_state": {"method": "r²SCAN", "program": "our DFT code", "energy_above_hull_meV_per_atom": 22, "magnetic_order": "ferromagnetic", "kind_of_order_is_decided_in_this_method": false}, "notes_on_the_results": {"notes": ["Within 1.5 eV of the Fermi level the density of states, per eV and atom and averaged over about 0.1 eV, is highest (1.88) at the lower end of that range. Within 1.5 eV of the Fermi level it is lowest (0.29) at +0.70 eV.", "The remaining notes are on the crystal's structure and ground state.", "The magnetic order is undecided, since the lowest states are too close to rank with confidence. DFT often gives a metal weak moments that the real one lacks, so this one's may not be real."]}, "run_times": {"this_property": ["Our DFT code, r²SCAN single point with density of states, 2 runs (16 atoms, 1,445-point k-mesh for the density of states, spin-polarised): 92 s (243 k-points) and 3.6 min (784 k-points) on 16 vCPUs (Intel Xeon)."]}}